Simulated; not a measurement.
{"molecule": "Ta(OH)", "what": "The cross section and rate for the ionisation of hydroxotantalum by electrons, with its polarisability, in the gas", "formula": "HOTa", "ligands": {"OH": "hydroxo"}, "about": "Each species is calculated as one molecule in vacuum, in its lowest form found. Molecules are chosen to fill series, and some have never been made.", "series": ["The ions of M(OH), in the gas", "The ions of TaX, in the gas", "The ions of TaOₙ(OH), in the gas", "The ions of TaFₙ(OH), in the gas", "The ions of TaClₙ(OH), in the gas", "The ions of Ta(OH)ₙ, in the gas"], "method": {"structure": "The lowest form found of the neutral, a triplet, from starts that the learned potential OrbMol-v2 proposed. It was relaxed in ωB97X-D3(BJ), in PySCF.", "cross_section": "The binary-encounter-Bethe (BEB) model of Kim and Rudd (Phys. Rev. A 50, 3954), a formula with no fitted constant, on the binding and kinetic energies of Hartree–Fock orbitals from PySCF 2.15.1. Those are in def2-TZVP. The level with the largest share (86%) of the orbital that ωB97X-D3(BJ)'s ion lacks is moved to ωB97M-V's vertical ionisation energy, as is any that lies above that, and the others keep Hartree–Fock's energies, which are often too deep. The rates depend strongly on those levels, so they're rougher than the peak. It's the total over all the ions that a collision gives, but leaves out excitation followed by autoionisation. Orbitals of like energies are listed together. Atoms beyond Ne have that basis uncontracted, and SBKJC core potentials, after Huo and Kim (Chem. Phys. Lett. 319, 576). Ionisation from those cores is left out.", "on_G₀W₀'s_levels": "The same sum, on ωB97X-D3(BJ)'s orbitals in that basis, with their binding energies from PySCF's G₀W₀ (density-fitted, by analytic continuation), and with no level moved. Each estimates a band of the photoelectron spectrum, without spin–orbit coupling, though beyond about 20 eV a real band often breaks up into satellites. Levels that DFT puts deeper than 40 eV only keep DFT's energies, and are marked so. A level's make-up is Löwdin's, in the free atoms' orbitals. Each spin has levels of its own, which only roughly stand for the ion's multiplets.", "dipole_and_polarisability": "ωB97M-V without its VV10 term, in PySCF, with all electrons in x2c-TZVPPall and diffuse functions. The polarisability is the electronic part alone, from the dipole in small static fields."}, "checks_against_measurements": ["On 1 measured peak cross section of a transition metal's compound, BEB on Hartree–Fock's levels is off by 0.30 Å² (2.0%), but that is too few to judge. BEB on G₀W₀'s levels is off by 9.7%.", "The rates, and the cross sections away from the peak, aren't checked.", "On 23 measured first photoelectron bands of transition metals' compounds (mostly closed shells), G₀W₀ is off by a mean of 0.25 eV (2.6%) and at most 0.7 eV, which passes the limit of 5% that was set beforehand. Their deeper levels aren't checked.", "On 16 measured polarisabilities (of hydrides, halides, three metallocenes and OsO4), ωB97M-V is off by a mean of 0.31 Å³ (3.6%), which passes the limit of 6% that was set beforehand, as do its trends. It had no case like this one, so this counts as unchecked."], "doubts": ["Some of these results are doubtful; see the notes after them."], "vertical_ionisation_energy_eV": {"ωB97M-V": 6.98, "PBE0-D3(BJ)": 6.71, "r²SCAN-D4": 6.59, "B2GP-PLYP-D3(BJ)": 6.81, "CCSD(T)": 6.97}, "Hartree–Fock_orbitals_[binding_eV,kinetic_eV,electrons]": [[6.3, 10.2, 1, "moved to the ionisation energy"], [8.3, 19.8, 1], [8.7, 39.4, 2], [14.5, 55.1, 2], [15.0, 58.2, 2], [19.8, 56.1, 2], [35.9, 75.4, 2], [46.5, 47.6, 2], [49.1, 46.3, 1], [50.6, 45.9, 3], [86.7, 36.2, 1], [88.8, 35.5, 1], [559.9, 794.3, 2]], "BEB_cross_section_Å²": {"8 eV": 0.297, "10 eV": 1.29, "12 eV": 2.31, "15 eV": 3.49, "20 eV": 5.06, "30 eV": 6.79, "50 eV": 7.7, "70 eV": 7.71, "100 eV": 7.26, "200 eV": 5.63, "500 eV": 3.29, "1000 eV": 2.0}, "its_peak": {"eV": 60, "Å²": 7.76}, "BEB_rate_coefficient_for_Maxwellian_electrons_m³_per_s": {"kT = 2 eV": {"value": 1.3e-15, "with_the_methods'_highest_and_lowest_ionisation_energies": [1.3e-15, 1.6e-15]}, "kT = 3 eV": {"value": 6e-15, "with_the_methods'_highest_and_lowest_ionisation_energies": [6e-15, 6.9e-15]}, "kT = 5 eV": {"value": 2.4e-14, "with_the_methods'_highest_and_lowest_ionisation_energies": [2.4e-14, 2.6e-14]}, "kT = 10 eV": {"value": 8.2e-14, "with_the_methods'_highest_and_lowest_ionisation_energies": [8.2e-14, 8.6e-14]}}, "on_G₀W₀'s_levels": {"G₀W₀_levels_[binding_eV,kinetic_eV,electrons,make-up]": [[6.6, 11.9, 1, "88% Ta 6s"], [6.9, 38.7, 2, "98% Ta 5d"], [7.9, 17.0, 1, "80% Ta 6s"], [13.4, 57.7, 4, "89% O 2p"], [18.4, 57.7, 2, "70% O 2p"], [31.3, 76.2, 2, "73% O 2s"], [43.3, 47.2, 2, "100% Ta 5p", "DFT's"], [45.4, 46.3, 4, "98% Ta 5p", "DFT's"], [79.1, 36.5, 2, "99% Ta 5s", "DFT's"], [523.8, 793.8, 2, "100% O 1s", "DFT's"]], "BEB_cross_section_Å²": {"8 eV": 0.774, "10 eV": 2.24, "12 eV": 3.45, "15 eV": 4.92, "20 eV": 6.73, "30 eV": 8.55, "50 eV": 9.43, "70 eV": 9.31, "100 eV": 8.68, "200 eV": 6.61, "500 eV": 3.82, "1000 eV": 2.3}, "its_peak": {"eV": 55, "Å²": 9.46}, "BEB_rate_coefficient_for_Maxwellian_electrons_m³_per_s": {"kT = 2 eV": 2.2e-15, "kT = 3 eV": 9.4e-15, "kT = 5 eV": 3.4e-14, "kT = 10 eV": 1.1e-13}, "agreement": "Its first level, at 6.58 eV, is 5% below ωB97M-V's vertical ionisation energy without its spin–orbit shift. Its peak is 22% above that on Hartree–Fock's levels, and its rate at kT = 3 eV is 56% above theirs."}, "in_ωB97M-V": {"dipole_moment_D": 1.33, "mean_polarisability_Å³": 12.4}, "atoms_in_ωB97X-D3(BJ)_Å": "Ta 0.000 0.000 0.000; O -0.630 1.105 -1.310; H -0.770 1.747 -2.002", "notes_on_the_results": {"doubts": ["In the reference determinant of CCSD(T), Ta(OH) is a mixture of spins (⟨S²⟩ is 2.20, against 2.00 for a pure triplet), which makes CCSD(T) and B2GP-PLYP-D3(BJ) less sure."]}, "run_times": ["ωB97X-D3(BJ) relaxations of a neutral species, with its vibrations, and its single points in four functionals and with spin–orbit coupling, and its ions at that structure, its Hartree–Fock orbitals and its dipole in small fields, in PySCF (3 atoms): 497 s on 4 vCPUs (AMD EPYC).", "ωB97X-D3(BJ) single points of a neutral and its cation, with the neutral's Hartree–Fock orbitals and G0W0 levels, in PySCF (3 atoms): 20 s on 4 vCPUs (Intel Xeon)."]}